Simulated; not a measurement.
{"formula": "K2LiAgTe2", "space_group": "Ibam", "property": "relaxed structure and formation energy", "method": {"name": "r²SCAN+rVV10", "program": "dft"}, "notes": ["A learned potential took the relaxation's first steps, and DFT finished it. No distortion of lower symmetry was looked for, except any that an order of spins or orbitals brings, so the crystal may be unstable against one.", "The values with spin–orbit coupling rest on a further run, with no atom moved. All the others leave it out.", "The hull is built from a list of measured and predicted phases of these elements, in the same method. Most of those were relaxed by a learned potential and then loosely by DFT, which in a few left the potential's cell as it was.", "In our tests the cohesive energies of 22 transition metals missed by 0.4 eV per atom on average, and a compound carries its elements' errors in proportion.", "The formation energy is relative to bcc K, bcc Li, fcc Ag and trigonal Te.", "Our list of phases has no other structure of this formula, so none was compared.", "r²SCAN+rVV10 puts Cu's and Ag's filled d levels too high, so such a compound's gap is typically 0.6 to 1.1 eV too narrow, and can close.", "With spin–orbit coupling a gap in r²SCAN+rVV10 is usually too narrow, so it needn't be nearer the real one than the gap without."], "structure": {"cell": {"a": 6.752, "b": 15.564, "c": 6.748}, "sites": [["K", "8j", 0.2393, 0.3328, 0], ["Li", "4a", 0, 0, 0.25], ["Ag", "4b", 0.5, 0, 0.25], ["Te", "8j", 0.2412, 0.1039, 0]], "relaxed_in": "r²SCAN+rVV10", "before_relaxation": {"source": "a calculated one from the Alexandria database", "space_group": "Ibam", "cell": {"a": 6.812, "b": 15.854, "c": 6.832}, "sites": [["K", "8j", 0.2395, 0.3328, 0], ["Li", "4a", 0, 0, 0.25], ["Ag", "4b", 0.5, 0, 0.25], ["Te", "8j", 0.2408, 0.1032, 0]]}}, "values": {"formation_energy_eV_per_atom": -0.995, "energy_above_hull_meV_per_atom": 6, "cohesive_energy_eV_per_atom": 2.94, "band_gap_eV": 2.04, "gap_is_direct": true, "least_direct_gap_eV": 2.04, "density_g_per_cm3": 4.2, "volume_Å3_per_atom": 29.55, "magnetic_order": "none", "formation_energy_with_spin_orbit_eV_per_atom": -0.989, "band_gap_with_spin_orbit_eV": 1.86, "least_direct_gap_with_spin_orbit_eV": 1.86, "dimensions_of_bonding": 3, "is_polar": false, "nearest_neighbours_Å": {"Li–Te": 2.85, "Ag–Te": 2.92, "K–Ag": 3.5}, "neighbours": {"K": "2 Ag at 3.50 Å, 5 Te at 3.50 to 3.56 Å, 2 Li at 3.57 Å and 4 K at 4.25 Å [1 more Te at 4.22 Å]", "Li": "4 Te at 2.85 Å, 2 Li at 3.37 Å, 2 Ag at 3.38 Å and 4 K at 3.57 Å [LiTe₄ tetrahedron]", "Ag": "4 Te at 2.92 Å, 2 Ag at 3.37 Å, 2 Li at 3.38 Å and 4 K at 3.50 Å [AgTe₄ tetrahedron, angles 106 to 113°]", "Te": "2 Li at 2.85 Å, 2 Ag at 2.92 Å and 5 K at 3.50 to 3.56 Å"}, "lowest_mixture_of_other_formulas": [{"formula": "KAgTe", "space_group": "P6_3/mmc", "share_of_atoms": 0.5, "formation_energy_eV_per_atom": -0.743, "structure_is_by_analogy": true}, {"formula": "KLiTe", "space_group": "P4/nmm", "share_of_atoms": 0.5, "formation_energy_eV_per_atom": -1.26, "structure_is_from": "the Materials Project"}], "energy_above_that_mixture_meV_per_atom": 6}, "notes_on_the_results": {"notes": ["Through its 4 Te, Li shares edges with 2 Li and 2 Ag, and corners with 4 Ag. Through its 4 Te, Ag shares edges with 2 Li and 2 Ag, and corners with 4 Li. That count leaves out K.", "No moments survive from a start with parallel spins.", "The band gap is direct, at Γ."], "on_the_method": {"known_error": "On compounds with a large volume per atom in our tests, it missed measured formation enthalpies by 0.06 eV per atom and volumes by 1.7% on average. Its competing phases and elements may have used any of our builds. Put on one zero, their energies agreed within 0.13 meV per atom in nine of ten, but about one magnetic run in fifty ended in another state."}}, "run_times": {"relaxation_and_ground_state": ["The learned potential PET-MAD, first guess at the structure, which DFT may not use (12 atoms): 11 s on 4 vCPUs (AMD EPYC).", "r²SCAN+rVV10 single point, 3 runs (12 atoms): from 6 s (16 k-points) to 27 s (120 k-points) on 4 vCPUs, summing to 49 s.", "r²SCAN+rVV10 relaxation (12 atoms, 32 k-points, 5 steps): 7 s on 16 vCPUs (AMD EPYC).", "r²SCAN+rVV10 single point with band energies (12 atoms, 32 k-points, bands at 65 k-points): 10 s on 16 vCPUs (Intel Xeon).", "r²SCAN+rVV10 single point with band energies (12 atoms, 32 k-points, bands at 19 k-points): 14 s on 4 vCPUs (Intel Xeon).", "r²SCAN+rVV10+SOC single point with band energies, 2 runs (12 atoms, 16 k-points): 12 s (bands at 10 k-points) and 18 s (with a search for the band edges over many further k-points) on 16 vCPUs (Intel Xeon).", "Together these used 17 vCPU-minutes."]}}